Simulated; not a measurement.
{"material": "amorphous HfSiO₄", "defect": "Ce in place of Hf", "method": "These results are calculated by density functional theory, in the hybrid HSE06 unless a key names another functional. The film is modelled by 6 periodic cells, with no surface, which were chosen from 8 for a low energy, a wide gap and few dangling bonds. First the learned potential PET-MAD-S 1.6 quenched them from the melt at about 70 K/ps, with springs to keep hot anions from pairing. r²SCAN then aged each by keeping whichever of over 100 local disturbances lowered it, and r²SCAN+rVV10 relaxed it to zero stress. Plain r²SCAN then relaxed its atoms once more. Each site is a random Hf atom of a cell. The film only relaxes about the defect, and isn't melted or annealed with it, so an impurity that was there during growth may be bonded otherwise. Our plane-wave PAW DFT code relaxed each charge at fixed volume and spin, first in r²SCAN (500 eV) from distorted starts and from the neighbouring charges' structures, and then in HSE06 (450 eV) from the best of those, at Γ. Spin–orbit coupling and zero-point motion are left out. Charged cells have Kumagai and Oba's correction, and vertical levels that of Gake et al., both in our own code, with the film's dielectric constants from perturbation theory in r²SCAN, at Γ in one to three of its cells.", "known_error": "In our tests, mostly on vacancies, H and main-group guests in oxides and nitrides, a site's thermodynamic level in HSE06 moved by 0.05 eV in VASP at the same structures (root mean square), by 0.2 in a cell four times as large, and by 0.2 with 60% more starts, which moved a mean of six sites by 0.1. Most hardly moved, and a few by 1 eV or more. Those starts moved HSE06's vertical levels by 0.4 eV, and formation energies in both HSE06 and r²SCAN by 0.2, apart from two sites in Si₃N₄. Where we compared them, HSE06's gaps of such cells lay from about 1.5 eV under measured ones (SiO₂ and AlN) to about 1 over (Nb₂O₅), so whether a level near an edge is in a real film's gap isn't settled.", "check_against_measurements": "In HSE06, eleven vertical levels in amorphous oxides were 0.9 eV from measured absorption, photoemission and detrapping energies (root mean square), which misses our bar of 0.6, though an absorption also has the attraction that these leave out. The error in a change was 1.2 eV, against 2.1 for predicting none. HSE06's thermodynamic levels in two silicate glasses failed against redox potentials in melts: under 80% of pairs were in order, and changes were worse than predicting none. A melt compensates each charge and these cells don't, and the errors follow the defect's charge, by about 1 eV for each unit.", "definitions": "A level is the Fermi level at which two relaxed charges are equal in energy, whatever barrier lies between them. A vertical level keeps the atoms of its first charge, and has no attraction between electron and hole. Each method's edges are its own highest filled and lowest empty levels of the same cell with nothing added. They can be tail states, and they and the film's own traps can lie on the miscoordinated atoms that a fast quench leaves. U is the level at which a charge gains an electron less that at which it loses one. It is given only at sites where every carrier is on or beside the defect, and the spin on the Ce changes in both steps with no bond between anions made or broken, so its mean needn't be the difference of the mean levels. A carrier counts as spread if under about half of it lies in a sphere of 15 atoms' volume. So small a cell can't hold a shallow, hydrogen-like state. A state with no unpaired electron is spin-restricted. Each method has its own state of each charge, which is the lowest that it found, except that one with a spread carrier has to be 0.7 eV lower to count, and one with a carrier trapped elsewhere 0.5 eV. Charges that weren't tried can be lower, as the film itself can trap further carriers. A bond is any contact within 0.45 Å of the covalent radii's sum that no third atom bridges at over 80°. Formation energies have the Fermi level at the method's own valence edge, and exchange atoms with fcc Ce and hcp Hf. They leave out what the glass itself gained, where undoing the defect shows a gain. If the Ce held all the change, its formal valence would be the charge plus 4. An atom's spin or share is that in its Voronoi cell.", "charges_tried": ["+1", "0", "−1"], "site": "3 of 6", "place_angstrom": [7.27, 6.75, 11.38], "bonds_of_the_Hf_that_was_there_in_r2scan": "O at 1.94, O at 1.98, O at 2.03, O at 2.10, O at 2.12 Å", "the_host_cells_atoms_by_number_of_bonds_in_r2scan": {"Hf": {"5": 3, "6": 9, "7": 6}, "O": {"2": 35, "3": 35, "4": 2}, "Si": {"4": 18}}, "structure_before_relaxing_made_from_the_r2scan_host": {"lattice_angstrom": [[11.518, -0.113, 0.34], [-0.113, 11.461, 0.199], [0.34, 0.199, 11.289]], "positions_angstrom": {"Hf1": [7.66, 9.2, 2.18], "Hf2": [6.88, 6.23, 3.73], "Hf3": [9.66, 10.24, 7.6], "Hf4": [7.88, 3.55, 4.8], "Hf5": [10.28, 5.76, 9.98], "Hf6": [1.87, 8.16, 2.47], "Hf7": [10.61, 1.58, 5.61], "Hf8": [9.3, 8.92, 10.45], "Hf9": [7.3, 0.22, 5.04], "Hf10": [2.53, 3.62, 5.85], "Hf11": [1.2, 1.51, 1.29], "Hf12": [2.42, 6.29, 8.42], "Hf13": [11.29, 7.45, 7.28], "Hf14": [5.84, 5.38, 6.86], "Hf15": [1.48, 0.86, 7.5], "Hf16": [9.59, 0.59, 2.69], "Hf17": [4.98, 1.98, 6.75], "O18": [6.54, 9.59, 6.0], "O19": [5.34, 0.03, 6.17], "O20": [5.98, 5.49, 8.83], "O21": [7.21, 1.67, 10.68], "O22": [5.86, 9.75, 2.57], "O23": [10.62, 7.07, 11.47], "O24": [10.53, 7.1, 2.91], "O25": [0.44, 6.56, 8.76], "O26": [6.72, 6.99, 5.91], "O27": [11.37, 9.42, 6.47], "O28": [9.76, 3.47, 5.84], "O29": [6.53, 2.09, 5.36], "O30": [7.47, 4.14, 2.76], "O31": [2.27, 10.68, 8.38], "O32": [4.5, 3.94, 6.6], "O33": [4.78, 9.69, 8.24], "O34": [9.92, 5.5, 7.9], "O35": [4.1, 11.14, 3.84], "O36": [10.92, 6.75, 5.5], "O37": [9.6, 9.0, 1.24], "O38": [0.94, 3.48, 1.36], "O39": [8.79, 10.44, 9.35], "O40": [4.07, 6.64, 6.83], "O41": [8.59, 7.06, 9.86], "O42": [3.47, 5.2, 9.66], "O43": [3.64, 10.18, 10.57], "O44": [4.86, 0.98, 9.79], "O45": [3.94, 9.11, 5.83], "O46": [4.98, 6.28, 3.23], "O47": [0.95, 9.36, 3.75], "O48": [2.9, 8.11, 9.14], "O49": [2.88, 7.24, 4.4], "O50": [5.47, 6.03, 11.29], "O51": [6.28, 4.71, 4.91], "O52": [9.72, 2.86, 8.24], "O53": [4.51, 0.02, 1.01], "O54": [0.67, 8.42, 0.95], "O55": [7.76, 8.18, 4.07], "O56": [0.88, 2.35, 5.79], "O57": [3.36, 9.27, 2.07], "O58": [7.47, 6.99, 1.95], "O59": [11.11, 0.34, 1.5], "O60": [1.78, 7.71, 6.72], "O61": [3.01, 4.6, 4.2], "O62": [3.63, 1.87, 4.95], "O63": [3.06, 2.02, 7.4], "O64": [8.87, 5.54, 4.36], "O65": [5.37, 3.51, 10.48], "O66": [1.83, 4.95, 7.04], "O67": [8.08, 4.77, 0.2], "O68": [8.18, 10.69, 3.71], "O69": [2.5, 6.3, 2.16], "O70": [0.56, 1.94, 8.87], "O71": [9.82, 1.42, 10.4], "O72": [8.67, 0.18, 6.36], "O73": [10.49, 8.63, 8.75], "O74": [10.81, 3.91, 10.33], "O75": [2.63, 1.03, 11.13], "O76": [8.84, 8.62, 6.59], "O77": [10.95, 2.26, 3.45], "O78": [10.83, 11.32, 4.65], "O79": [7.52, 8.84, 11.43], "O80": [8.19, 11.25, 1.25], "O81": [11.07, 0.33, 7.19], "O82": [8.67, 1.66, 4.22], "O83": [1.79, 11.28, 5.4], "O84": [9.98, 4.26, 1.9], "O85": [8.54, 2.22, 1.32], "O86": [6.26, 2.34, 8.23], "O87": [11.47, 4.84, 3.86], "O88": [7.74, 4.32, 6.9], "O89": [2.12, 1.01, 2.9], "Si90": [3.19, 7.68, 5.93], "Si91": [7.57, 8.34, 5.68], "Si92": [10.4, 6.05, 4.17], "Si93": [11.27, 3.71, 2.73], "Si94": [9.3, 4.13, 7.3], "Si95": [10.69, 7.78, 1.45], "Si96": [8.47, 3.89, 1.51], "Si97": [5.95, 2.17, 9.79], "Si98": [3.33, 9.64, 9.08], "Si99": [4.42, 10.41, 2.42], "Si100": [5.05, 9.92, 6.68], "Si101": [5.02, 5.05, 10.07], "Si102": [3.41, 5.94, 3.43], "Si103": [0.46, 10.37, 4.87], "Si104": [4.0, 0.22, 10.91], "Si105": [8.57, 1.3, 11.39], "Si106": [2.99, 0.63, 4.18], "Si107": [10.66, 2.5, 9.55], "Ce108": [7.27, 6.75, 11.38]}}, "gap_in_hse06_ev": 6.04, "gap_in_r2scan_ev": 4.88, "levels": [{"charges": "+1/0", "above_valence_edge_in_hse06_ev": 0.46, "below_conduction_edge_in_hse06_ev": 5.58, "above_valence_edge_in_r2scan_ev": -0.26, "notes_on_hse06": ["Here the spin changes on the atoms beside the Ce, and hardly on the Ce itself."]}, {"charges": "0/−1", "above_valence_edge_in_hse06_ev": 3.09, "below_conduction_edge_in_hse06_ev": 2.94, "above_valence_edge_in_r2scan_ev": 2.7}], "vertical_levels": [{"from_charge": "+1", "to_charge": "0", "above_valence_edge_in_hse06_ev": 2.26, "below_conduction_edge_in_hse06_ev": 3.78}, {"from_charge": "0", "to_charge": "−1", "above_valence_edge_in_hse06_ev": 4.53, "below_conduction_edge_in_hse06_ev": 1.51}, {"from_charge": "−1", "to_charge": "0", "above_valence_edge_in_hse06_ev": 1.67, "below_conduction_edge_in_hse06_ev": 4.36}], "states_in_hse06": [{"charge": "+1", "unpaired_electrons": 1, "carriers": "on or beside the defect", "lowest_of_the_charges_tried_at_fermi_levels": "below 0.46 eV", "formation_energy_in_r2scan_ev": 0.67, "correction_included_in_hse06_ev": 0.19, "bonds_of_the_added_Ce": "O at 2.00, O at 2.13, O at 2.24, O at 2.32, O at 2.45, O at 2.64 Å", "atoms_with_most_spin": [{"atom": "O79", "spin": 0.76, "from_the_added_atom_angstrom": 2.5, "bonds": "Hf at 2.19, Hf at 2.22, Ce at 2.45 Å"}, {"atom": "O58", "spin": 0.2, "from_the_added_atom_angstrom": 2.2, "bonds": "Hf at 2.12, Hf at 2.22, Ce at 2.24 Å"}], "other_minima": [{"uncorrected_energy_over_this_in_hse06_ev": -0.29, "unpaired_electrons": 1, "carriers": "some trapped elsewhere in the film"}, {"uncorrected_energy_over_this_in_hse06_ev": 0.43, "unpaired_electrons": 1}], "unpaired_electrons_tried_in_either_method": [1], "starts": {"HSE06": 4, "r²SCAN": 14}, "largest_force_ev_per_angstrom": 0.02, "relaxed_positions_of_atoms_that_moved_over_0.15_angstrom": {"Hf1": [7.72, 9.33, 2.29], "O20": [5.88, 5.49, 8.96], "O22": [5.92, 9.9, 2.68], "O34": [9.76, 5.42, 8.02], "O42": [3.3, 5.03, 9.58], "O44": [4.95, 0.75, 9.75], "O50": [5.19, 5.67, 11.39], "O58": [7.33, 7.21, 1.78], "O65": [5.21, 3.29, 10.36], "O79": [7.48, 8.98, 11.5], "Si97": [5.96, 2.0, 9.75], "Si101": [4.81, 4.82, 10.04], "Ce108": [6.93, 6.62, 11.1]}}, {"charge": "0", "unpaired_electrons": 0, "lowest_of_the_charges_tried_at_fermi_levels": "above 0.46 eV and below 3.09 eV", "formation_energy_in_r2scan_ev": 0.42, "bonds_of_the_added_Ce": "O at 2.05, O at 2.16, O at 2.17, O at 2.25, O at 2.40, O at 2.89 Å", "unpaired_electrons_tried_in_either_method": [0], "starts": {"HSE06": 1, "r²SCAN": 8}, "largest_force_ev_per_angstrom": 0.042, "relaxed_positions_of_atoms_that_moved_over_0.15_angstrom": {"O42": [3.34, 5.08, 9.6], "O44": [4.93, 0.81, 9.77], "O50": [5.22, 5.77, 11.38], "O65": [5.24, 3.36, 10.37], "O79": [7.55, 8.99, 11.44], "Si101": [4.86, 4.9, 10.05], "Ce108": [6.97, 6.82, 11.25]}}, {"charge": "−1", "unpaired_electrons": 1, "carriers": "on or beside the defect", "lowest_of_the_charges_tried_at_fermi_levels": "above 3.09 eV", "formation_energy_in_r2scan_ev": 3.12, "correction_included_in_hse06_ev": 0.14, "bonds_of_the_added_Ce": "O at 2.16, O at 2.30, O at 2.35, O at 2.44, O at 2.51, O at 2.89 Å", "atoms_with_most_spin": [{"atom": "Ce108", "spin": 1.0}], "unpaired_electrons_tried_in_either_method": [1], "starts": {"HSE06": 1, "r²SCAN": 8}, "largest_force_ev_per_angstrom": 0.032, "relaxed_positions_of_atoms_that_moved_over_0.15_angstrom": {"Hf5": [10.14, 5.76, 10.04], "O18": [6.62, 9.56, 6.14], "O20": [5.79, 5.43, 8.92], "O22": [5.96, 9.92, 2.8], "O26": [6.74, 6.96, 6.06], "O34": [9.75, 5.44, 7.97], "O35": [3.95, 11.07, 3.84], "O41": [8.64, 7.21, 9.81], "O42": [3.24, 5.0, 9.53], "O44": [5.01, 0.68, 9.79], "O50": [5.04, 5.59, 11.41], "O57": [3.55, 9.09, 2.1], "O58": [7.39, 7.14, 2.0], "O65": [5.12, 3.24, 10.26], "O73": [10.61, 8.85, 8.78], "O76": [8.91, 8.54, 6.71], "O79": [7.56, 9.12, 11.51], "O86": [6.26, 2.11, 8.15], "Si97": [5.95, 1.98, 9.71], "Si101": [4.74, 4.81, 10.06], "Ce108": [6.81, 6.81, 11.24]}}]}